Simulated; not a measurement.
{"formula": "Ni2RuIr", "space_group": "Cm", "property": "Mössbauer parameters", "of": {"nucleus": "193Ir"}, "method": {"name": "r²SCAN", "program": "dft", "known_error": "These runs use's own PAW data, which differ from the ground state's."}, "notes": ["Spin–orbit coupling is left out, which can move the gradients at and beside Ir. In our tests it moved some heavy elements' by next to nothing, and Bi's in Bi₂Se₃ by over half."], "values": {"sites": {"Ir": {"isomer_shift_mm_per_s": 1.08, "quadrupole_splitting_mm_per_s": -1.36, "Vzz_1e21_V_per_m2": -8.56, "asymmetry": 0.42, "Vzz_axis": "along b (towards a neighbouring Ir)"}}}, "structure": {"cell": {"a": 8.62, "b": 2.64, "c": 4.38, "beta": 100.51}, "sites": [["Ni", "2a", 0, 0, 0], ["Ni", "2a", 0.253, 0, 0.7722], ["Ru", "2a", 0.5013, 0, 0.5074], ["Ir", "2a", 0.751, 0, 0.2672]], "relaxed_in": "r²SCAN", "starting_structure": "a calculated one from the Alexandria database"}, "ground_state": {"method": "r²SCAN", "program": "dft", "energy_above_hull_meV_per_atom": 73, "magnetic_order": "none"}, "notes_on_the_results": {"notes": ["The parameters are for atoms at rest. Velocities are for the γ ray of 73 keV. The splitting has the sign of eQVzz, for the ground level's tabulated quadrupole moment Q of +751 mb (Stone, IAEA, INDC(NDS)-0833, 2021).", "By Löwdin's projections in the DFT code, Ir's d orbitals hold 7.90 electrons, and dxy + dx²−y² − (dxz + dyz)/2 − dz² is 0.00, with z along the axis of Vzz. These counts move charge from anions to cations, so they compare only between sites with like neighbours, and to about 0.03 electron. A positive imbalance makes Vzz more positive, but uneven p orbitals, which aren't counted, often outweigh it.", "The isomer shift is against Ir metal, from the density at the nucleus by a straight line that is fitted to the measured shifts of 7 sites. So few sites make the known error itself unsure, and five of them are complex ions, which we calculated in salts of our own choice."]}, "run_times": {"this_property": ["r²SCAN single point with electric field gradients (4 atoms, 21,296 k-points): 2.7 min on 16 vCPUs (Intel Xeon).", "r²SCAN single point with electric field gradients on a coarser k-mesh as a check (4 atoms, 8,192 k-points): 66 s on 4 vCPUs (AMD EPYC).", "r²SCAN single point (4 atoms, 4,320 k-points): 36 s on 16 vCPUs (Intel Xeon).", "Together these used 58 vCPU-minutes."]}}